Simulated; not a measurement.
{"formula": "CrPt6Al", "space_group": "P4/mmm", "property": "magnetic ground state among collinear orders", "method": {"name": "r²SCAN", "program": "dft", "known_error": "On metals of V to Ni other than oxides and halides in our tests, it told rightly whether a magnet has a net moment or is an antiferromagnet in 82 of 96, made strong magnets' net moments 14% too large on average, and gave moments to 13 of 22 that have no magnetic order. Its competing phases and elements may have used any of our builds. Put on one zero, their energies agreed within 0.13 meV per atom in nine of ten, but about one magnetic run in fifty ended in another state."}, "notes": ["The moments are spins alone, and a site's is that within a sphere whose radius is about 0.4 of its atom's shortest bond.", "A label such as Pt2 counts that element's sites, in the structure's order.", "The values with spin–orbit coupling rest on a further run, with no atom moved and the spins started along c. All the others leave it out.", "The polarisation is averaged over about 0.1 eV.", "Moments that are too large can reverse the polarisation's sign, as they do in iron.", "r²SCAN puts the magnetic metals Cr, Fe and Co too low in energy beside many of their compounds, so one that has been made can seem unstable, most of all where that element is among its competing phases.", "In our tests r²SCAN made most magnetic metals' net moments too large, a few by over half. A weak moment can be several times too large, and even a large one may not be real."], "caution": "Some of these results are doubtful; see the notes after them.", "values": {"magnetic_order": "ferromagnetic", "kind_of_order_is_decided_in_this_method": true, "net_moment_μB_per_formula_unit": 3.02, "magnetisation_T": 0.3, "site_moments_μB": {"Cr": 3.17, "Pt2": -0.04, "Pt3": -0.04}, "spin_polarisation_at_fermi_level_percent": 41, "with_spin_orbit": {"sizes_of_spin_moments_μB": {"Cr": 3.15}, "net_spin_moment_μB_per_formula_unit": 2.91}, "without_it_on_the_same_k_points": {"sizes_of_spin_moments_μB": {"Cr": 3.19}, "net_spin_moment_μB_per_formula_unit": 3.05}, "list_of_orders": [{"order": "parallel spins", "energy_meV_per_magnetic_atom": 0}, {"order": "spins opposed in none of the Cr–Cr pairs at 3.89 Å and all at 7.80 Å", "energy_meV_per_magnetic_atom": 13.9}, {"order": "spins opposed in 1/4 of the Cr–Cr pairs at 3.89 Å and none at 7.80 Å", "energy_meV_per_magnetic_atom": 18.5}, {"order": "spins opposed in all of the Cr–Cr pairs at 3.89 Å and none at 7.80 Å", "energy_meV_per_magnetic_atom": 69}]}, "structure": {"cell": {"a": 3.897, "c": 7.786}, "sites": [["Cr", "1a", 0, 0, 0], ["Pt", "1c", 0.5, 0.5, 0], ["Pt", "1d", 0.5, 0.5, 0.5], ["Pt", "4i", 0, 0.5, 0.2518], ["Al", "1b", 0, 0, 0.5]], "relaxed_in": "r²SCAN", "starting_structure": "a calculated one, made by putting other elements into a structure from the Materials Project or the Crystallography Open Database and relaxing it with the learned potential PET-OMat"}, "ground_state": {"method": "r²SCAN", "program": "dft", "energy_above_hull_meV_per_atom": 17}, "notes_on_the_results": {"notes": ["By their coarse meshes of k-points, the list's energies can be several meV off.", "This is the lowest state found from seven collinear starts. The list's distances and energies, per Cr, are from rougher runs with fewer k-points, on the structure relaxed from parallel spins. With the two compared states relaxed and with the full k-points, the best other state lies 17.3 meV per Cr higher. The list leaves out further states, from +86 up."]}}